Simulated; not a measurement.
{"title": "F• breaking the Si–O back bond of (*O)₂SiF₂, from the Si side, on amorphous SiO₂ with 4.1 F per nm², at site 2", "sort": "a radical's attack on a back bond", "process": "chemical etching, by neutral molecules or atoms in a vacuum, with no ions, light or solvent", "equation": "(*O)₂SiF₂ + F(g) → (*O)SiF₃ + *O•", "notation": "A star marks an atom that is bound to the rest of the solid, a dot a dangling bond, and (g) one molecule or atom in the gas.", "surface": "amorphous SiO₂ with 4.1 F per nm². The values are those of this slab's site 2 alone, and a glass's other sites can differ widely, even with the same formula.", "molecules": ["F, fluorine atom"], "series": [{"series": "A radical breaks one of a surface atom's bonds (the surface: amorphous SiO₂ with 4.1 F per nm²; the site: 2; the bond: to *O (a back bond); the atom's end groups: F₂; the atom's bonds to the solid: 2; the atom that the radical attacks: the reacting one)", "what_changes": "the etchant", "here": "F"}, {"series": "A radical breaks one of a surface atom's bonds (the etchant: F; the atom's end groups: F₂; the atom's bonds to the solid: 2; the atom that the radical attacks: the reacting one; the kind of bond: one to the solid)", "what_changes": "the surface and its site", "here": "amorphous SiO₂ with 4.1 F per nm²; site 2; (*O)₂SiF₂; bond to *O (a back bond)"}, {"series": "A radical breaks one of a surface atom's bonds (the etchant: F; the surface: amorphous SiO₂ with 4.1 F per nm²; the site: 2; the atom's end groups at first: F₂; the atom that the radical attacks: the reacting one; the kind of bond: one to the solid; the earlier steps' gas: HF)", "what_changes": "the number of earlier steps on that atom", "here": "0, (*O)₂SiF₂, bond to *O (a back bond)"}], "method": {"slab": "The slab was cut from a glass that the learned potential PET-MAD-S 1.6 quenched from the melt, and that r²SCAN+rVV10 relaxed to zero stress. Its lower part is held, and the cut bonds there are capped with H or OH. That potential chose which silanols to condense, and annealed the top, and r²SCAN+rVV10 then chose among several forms. F took the place of every silanol's OH, and one Si bears two. For this record DFT relaxed all but the 34 held atoms of the slab's 95 (Si₂₉H₆O₅₄F₆), in a periodic cell of 12.05 by 12.04 Å at 91° (1.45 nm²) that is 25 Å high.", "dft": "Plane-wave PAW DFT, with a cutoff of 570 eV (around which the plane waves fade out), the Γ point alone, Gaussian smearing of 0.01 eV and a dipole correction. Each gas is one molecule in a box, at the same cutoff. Structures were converged on r²SCAN+rVV10's own forces, to 0.03 eV/Å unless a doubt says otherwise, by our optimiser, in which a learned potential only chooses the next point. Each energy is then a single point with a search for lower electronic states, magnetic ones included. The values in HSE06-D3(BJ), rev-vdW-DF2 and RPBE are such single points on r²SCAN+rVV10's structures, and not those methods' own minima or saddles. RPBE has no dispersion term, so can put a state that dispersion binds, as it does a large adsorbed molecule, far too high.", "search": "Paths were searched with the potential PET-MAD (PET-MAD-S 1.6, learned from r²SCAN without spin), with D3(BJ) added. From 2 choices of reacting atoms it relaxed 98 poses with the bonds half made, tried to climb from 5 of them to saddles, and drove the bonds from 10 other starts, and found 12 paths, repeats included. The lowest paths, if any, were then tried in DFT. Each saddle has a negative curvature in DFT, and was followed down on both sides. A lower path, or another reaction altogether, may exist. Any barrier between the gas and the path's start wasn't searched for in DFT. Beside those counts, a second search from 22 new starts, with another learned potential, offered DFT one further path. Paths that begin after some other reaction were refused. The lowest product was also sought by a second search, from new starts. Products with no other broken bond were also sought from every side of the bond. DFT's best path from those searches began with the radical already bound, with its top at -0.44 eV from the reactants apart in r²SCAN+rVV10. In a further try DFT led the etchant to the bond along 5 open lines, which PET-MAD had helped to choose. On a line, one of the etchant's atoms was held near points 0.2 Å apart while the rest relaxed roughly, and was then let go. Saddles were sought freely from the humps of any line that ended as asked. Of 5 starts, 5 gave the step's new bonds with no other change, and none took the etchant to another atom or bond. The path that is given came from that try.", "clusters": "A value “on a cluster” is the slab's in HSE06-D3(BJ), plus the named method's less HSE06-D3(BJ)'s on H4F3O2Si2, which is cut from each structure around the reacting atoms, with H on its 4 cut bonds. A gas is its own cluster. Those runs are the DFT code's, all-electron and scalar-relativistic, with the functionals in x2c-TZVPPall with added diffuse functions, and with no counterpoise correction. CCSD(T) is on restricted Hartree–Fock orbitals, with a frozen core and frozen natural orbitals, in x2c-TZVPPall, and MP2 adds the step to x2c-QZVPPall with diffuse functions, without extrapolating. Whatever the cluster leaves out, such as most of a molecule's binding by dispersion, stays the hybrid's. As a test of the cut, the change from r²SCAN+rVV10 to HSE06-D3(BJ) in the reaction energy differs by 0.02 eV between cluster and slab, or 3% of that value. The lowest product has a cluster of its own, around its reacting atoms and any other changed bonds, which is cut from the surface before the step too. No test of that cut is given.", "zero_point_terms": "They are harmonic, from the vibrations of 7 atoms at and around the reacting bonds, with all the others held.", "warnings": "The optimiser's points go through the program's interface for dynamics, which can warn of a trajectory's energy whenever the search jumps to an unrelated structure. A real change of electronic state at a given structure shows against its single point, and is then listed as a doubt."}, "known_errors": ["For five abstractions of H from silanes and germane by H or Br atoms in the gas, whose measured activation energies are 0.03 to 0.22 eV, r²SCAN+rVV10 and HSE06-D3(BJ) gave no barrier, and CCSD(T) on r²SCAN+rVV10's paths was 67% too low, so all missed our mark. The highest step of one atom's removal didn't predict the measured activation energies of eight whole etches of Si and SiO₂, and missed our mark. Three of those, all by halogens or their atoms, had a stage for which no path to a stable product was found, and the other five were off by 0.8 eV on average (about 80%).", "In a random 44 steps with a whole barrier, a harder search from another seed moved that by a mean 0.04 eV (3%), and lowered no highest saddle by over 0.05 eV, but in two it found only a barrier 0.3 or 0.5 eV (5 or 48%) higher. Of eight with a partial or stray path, it lowered one by 1.05 eV (75% of those barriers' mean). Of 11 with no barrier, it gave a saddle in one. ", "Energies are electronic ones, extrapolated to no smearing, with no zero-point, thermal or entropy terms and no spin–orbit coupling. They hold for this slab and coverage, and the slab's size wasn't varied for this case.", "A radical's barrier depends on the side from which it comes, and even a harder search can miss the best side. "], "doubts": ["Semilocal DFT spreads an unpaired electron too widely, which usually lowers a radical's barriers, and can remove them."], "reacting_bonds": {"mechanism_searched": "The radical binds to the reacting Si atom, and the bond parts. An attack on the bond's other atom is another step.", "site_and_mechanism": "directly", "bonds_to_form": ["Si72–F96"], "bonds_to_break": ["Si72–O70"]}, "outcome": "Two saddles were found on the path. A free etchant may well be drawn to another atom first.", "values": [{"quantity": "barrier", "definition": "The energy of saddle 1 less that of the path's start. It's the path's largest rise from a minimum to a later saddle. That minimum lies above the reactants apart in CCSD(T) on a cluster, so there the rise from the gas is larger. Each method takes its own largest such value, among the sound states that it calculated, so in rev-vdW-DF2 and RPBE it's from intermediate 1 to saddle 2.", "eV": {"r²SCAN+rVV10": 0.08, "CCSD(T) on a cluster": null, "HSE06-D3(BJ)": 0.18, "rev-vdW-DF2": 0.2, "RPBE": 0.19, "ωB97M-V on a cluster": 0.22}, "agreement": "The slab's 3 methods with dispersion span 0.12 eV.", "zero_point_term_to_add_eV": {"r²SCAN+rVV10": 0.0}}, {"quantity": "saddle's energy from the gas", "definition": "The energy of saddle 1 less that of the reactants apart. It's negative where the saddle lies below the gas's level.", "eV": {"r²SCAN+rVV10": -0.35, "CCSD(T) on a cluster": null, "HSE06-D3(BJ)": 0.02, "rev-vdW-DF2": -0.6, "RPBE": -0.21, "ωB97M-V on a cluster": 0.11}, "agreement": "The slab's 3 methods with dispersion lie on both sides of zero, and span 0.62 eV, or 177% of r²SCAN+rVV10's value. RPBE, without dispersion, has the same sign as r²SCAN+rVV10. ωB97M-V on a cluster has the opposite sign to r²SCAN+rVV10.", "zero_point_term_to_add_eV": {"r²SCAN+rVV10": 0.01}}, {"quantity": "reverse barrier", "definition": "The energy of saddle 1 less that of the path's end. It's the largest such rise on the way back from the path's end. Each method takes its own largest such value, among the sound states that it calculated, so in rev-vdW-DF2 and RPBE it's from intermediate 1 to saddle 1.", "eV": {"r²SCAN+rVV10": 0.23, "CCSD(T) on a cluster": null, "HSE06-D3(BJ)": 0.35, "rev-vdW-DF2": 0.23, "RPBE": 0.29, "ωB97M-V on a cluster": 0.46}, "agreement": "The slab's 3 methods with dispersion span 0.12 eV, or 52% of r²SCAN+rVV10's value.", "zero_point_term_to_add_eV": {"r²SCAN+rVV10": -0.01}}, {"quantity": "largest rise", "definition": "Each method's own largest rise from one state to a later one, between the reactants and the products, among the states that it calculated. In r²SCAN+rVV10 it's from the path's start to saddle 1.", "eV": {"r²SCAN+rVV10": 0.08, "CCSD(T) on a cluster": null, "HSE06-D3(BJ)": 0.18, "rev-vdW-DF2": 0.2, "RPBE": 0.19, "ωB97M-V on a cluster": 0.22}, "agreement": "The slab's 3 methods with dispersion span 0.12 eV.", "zero_point_term_to_add_eV": {"r²SCAN+rVV10": 0.0}}, {"quantity": "adsorption energy", "definition": "The energy of the path's start less that of the reactants apart. It's negative where the gas binds, before it reacts. Only places near the reacting sites were searched.", "eV": {"r²SCAN+rVV10": -0.43, "CCSD(T) on a cluster": 0.05, "HSE06-D3(BJ)": -0.16, "rev-vdW-DF2": -0.56, "RPBE": -0.18, "ωB97M-V on a cluster": -0.11}, "agreement": "The slab's 3 methods with dispersion agree on the sign, and span 0.40 eV, or 93% of r²SCAN+rVV10's value. RPBE, without dispersion, has the same sign as r²SCAN+rVV10. CCSD(T) on a cluster has the opposite sign to r²SCAN+rVV10.", "zero_point_term_to_add_eV": {"r²SCAN+rVV10": 0.02}}, {"quantity": "reaction energy", "definition": "The energy of the path's end less that of the reactants apart. It's negative where the step releases energy. The product is the minimum in which this path ends, and may not be the lowest.", "eV": {"r²SCAN+rVV10": -0.58, "CCSD(T) on a cluster": -0.27, "HSE06-D3(BJ)": -0.33, "rev-vdW-DF2": -0.66, "RPBE": -0.48, "ωB97M-V on a cluster": -0.35}, "agreement": "The slab's 3 methods with dispersion agree on the sign, and span 0.33 eV, or 57% of r²SCAN+rVV10's value. RPBE, without dispersion, has the same sign as r²SCAN+rVV10.", "zero_point_term_to_add_eV": {"r²SCAN+rVV10": 0.02}}, {"quantity": "reaction energy to the lowest product found", "definition": "The same equation's energy, to the lowest product of a separate search over sites and conformers, which a learned potential proposed and DFT relaxed. No path to that product was calculated. This case's series take this value. Its route or site: directly. In it O60 is bonded to Si46; Si72 is bonded to F93, F96, F92 and O70; F96 is bonded to Si72.", "eV": {"r²SCAN+rVV10": -0.86, "CCSD(T) on a cluster": -0.69, "HSE06-D3(BJ)": -0.76, "rev-vdW-DF2": -1.06, "RPBE": -1.18, "ωB97M-V on a cluster": -0.76}, "agreement": "The slab's 3 methods with dispersion agree on the sign, and span 0.30 eV, or 35% of r²SCAN+rVV10's value. RPBE, without dispersion, has the same sign as r²SCAN+rVV10."}], "rate_constants": {"about": "log₁₀ of rates in s⁻¹ over one saddle at one site, by harmonic transition-state theory. Each takes its method's energies, and r²SCAN+rVV10's quantum vibrations of the atoms that the zero-point terms cover, with those under 50 cm⁻¹ raised to that. The spread is that of the methods with dispersion. It isn't the whole error, since tunnelling, other paths, anharmonic motion and the other atoms' entropy are left out. None is given where a barrier is too low for the theory, or from a molecule that the method binds by under 3kT. They haven't been checked against measurements, and aren't rates of growth or etching.", "tables": [{"of": "From the gas over saddle 1. It's for a free site and an ideal gas at 1 Torr, and holds while adsorbed molecules mostly desorb again. None is given where they would mostly fill the site.", "rates": [{"celsius": 25, "log10_per_second": {"r²SCAN+rVV10": null, "HSE06-D3(BJ)": 3.5, "rev-vdW-DF2": null, "RPBE": null, "ωB97M-V on a cluster": 1.9}}, {"celsius": 250, "log10_per_second": {"r²SCAN+rVV10": null, "HSE06-D3(BJ)": 3.7, "rev-vdW-DF2": null, "RPBE": null, "ωB97M-V on a cluster": 2.8}}, {"celsius": 600, "log10_per_second": {"r²SCAN+rVV10": null, "HSE06-D3(BJ)": 3.8, "rev-vdW-DF2": null, "RPBE": null, "ωB97M-V on a cluster": 3.3}}]}, {"of": "From the path's start over saddle 1. The molecule can desorb instead, so this doesn't rank gases by how readily they react.", "rates": [{"celsius": 25, "log10_per_second": {"r²SCAN+rVV10": 10.8, "HSE06-D3(BJ)": 9.1, "rev-vdW-DF2": null, "RPBE": null, "ωB97M-V on a cluster": 8.4}}, {"celsius": 250, "log10_per_second": {"r²SCAN+rVV10": 11.3, "HSE06-D3(BJ)": 10.4, "rev-vdW-DF2": null, "RPBE": null, "ωB97M-V on a cluster": null}}, {"celsius": 600, "log10_per_second": {"r²SCAN+rVV10": 11.6, "HSE06-D3(BJ)": null, "rev-vdW-DF2": null, "RPBE": null, "ωB97M-V on a cluster": null}}]}, {"of": "Backwards from the path's end over saddle 1. In rev-vdW-DF2 and RPBE another of the path's rises is larger, so there the step can be slower than this.", "rates": [{"celsius": 25, "log10_per_second": {"r²SCAN+rVV10": 8.6, "HSE06-D3(BJ)": 6.5, "rev-vdW-DF2": 11.4, "RPBE": 8.0, "ωB97M-V on a cluster": 4.6}, "spread_in_decades": 6.8}, {"celsius": 250, "log10_per_second": {"r²SCAN+rVV10": 10.2, "HSE06-D3(BJ)": 9.0, "rev-vdW-DF2": 11.8, "RPBE": 9.8, "ωB97M-V on a cluster": 7.9}, "spread_in_decades": 3.9}, {"celsius": 600, "log10_per_second": {"r²SCAN+rVV10": 11.0, "HSE06-D3(BJ)": 10.3, "rev-vdW-DF2": 12.0, "RPBE": 10.8, "ωB97M-V on a cluster": 9.7}, "spread_in_decades": 2.3}]}]}, "notes": ["CCSD(T) on a cluster gave no energy for saddle 1. Its largest single excitations are too strong for one reference to be trusted."], "states": {"about": "All of these are r²SCAN+rVV10's, unless a key names another method. An atom's number is its place in the cell, and a bonded neighbour is any atom within about 1.3 times the sum of the covalent radii, which at a saddle can be a mere contact. Energies count from the surface before the step, with any arriving gas far away. An imaginary wavenumber is from DFT's curvature along a direction that the optimiser's model gave, so its size is a lower limit. Atoms' moments are Hirshfeld's. A slab's gap and edges are those of the whole thin slab at its k-points, surface states and underside included, so they aren't the material's own. The dipole is the whole cell's, and is positive where its positive end is on top.", "in_order": [{"state": "the surface before the step", "is": "a minimum", "lengths_Å": {"Si72–O70": 1.61}, "bonded_neighbours_Å": {"O70": "Si79 1.61, Si72 1.61", "Si72": "F92 1.56, F93 1.58, O60 1.60, O70 1.61"}, "bader_charges_e": {"O70": -1.67, "Si72": 3.38}, "gap_eV": {"r²SCAN+rVV10": 6.5, "HSE06-D3(BJ)": 7.66}, "band_edges_from_the_vacuum_eV": {"r²SCAN+rVV10": {"highest_filled": -8.84, "lowest_empty": -2.35}, "HSE06-D3(BJ)": {"highest_filled": -9.82, "lowest_empty": -2.16}}, "dipole_e_Å": -0.89, "angles_deg": {"Si72–O70–Si79": 128}}, {"state": "the arriving gas", "is": "an atom of F", "bonded_neighbours_Å": {"F96": "none"}, "bader_charges_e": {"F96": 0.0}, "moments_muB": {"molecule": 1.0, "F96": 1.0}}, {"state": "the path's start", "is": "a minimum", "energy_eV": -0.43, "lengths_Å": {"Si72–F96": 2.81, "Si72–O70": 1.63}, "bonded_neighbours_Å": {"O70": "Si79 1.63, Si72 1.63", "Si72": "F92 1.56, F93 1.58, O60 1.59, O70 1.63", "F96": "none"}, "bader_charges_e": {"O70": -1.52, "Si72": 3.38, "F96": -0.19}, "moments_muB": {"cell": 1.0, "F96": 0.79, "O70": 0.17}, "gap_eV": {"r²SCAN+rVV10": 1.6, "HSE06-D3(BJ)": 3.32}, "dipole_e_Å": -0.87}, {"state": "saddle 1", "is": "a saddle", "energy_eV": -0.35, "lengths_Å": {"Si72–F96": 2.13, "Si72–O70": 1.66}, "angles_deg": {"O70–Si72–F96": 62}, "imaginary_wavenumber_per_cm": 156, "bonded_neighbours_Å": {"O70": "Si79 1.64, Si72 1.66", "Si72": "F92 1.56, F93 1.60, F96 2.13, O60 1.60, O70 1.66", "F96": "Si72 2.13"}, "bader_charges_e": {"O70": -1.38, "Si72": 3.38, "F96": -0.35}, "moments_muB": {"cell": 1.0, "F96": 0.6, "O70": 0.33}, "gap_eV": {"r²SCAN+rVV10": 1.07, "HSE06-D3(BJ)": 2.64}, "dipole_e_Å": -0.87}, {"state": "intermediate 1", "is": "a minimum", "energy_eV": -0.51, "lengths_Å": {"Si72–F96": 1.64, "Si72–O70": 1.75}, "bonded_neighbours_Å": {"O70": "Si79 1.66, Si72 1.75", "Si72": "F92 1.57, F96 1.64, F93 1.70, O60 1.63, O70 1.75", "F96": "Si72 1.64"}, "bader_charges_e": {"O70": -1.15, "Si72": 3.39, "F96": -0.81}, "moments_muB": {"cell": 1.0, "O70": 0.57, "F93": 0.23}, "gap_eV": {"r²SCAN+rVV10": 0.46, "HSE06-D3(BJ)": 1.72}, "dipole_e_Å": -0.85}, {"state": "saddle 2", "is": "a saddle", "energy_eV": -0.46, "lengths_Å": {"Si72–F96": 1.63, "Si72–O70": 2.1}, "angles_deg": {"O70–Si72–F96": 68}, "imaginary_wavenumber_per_cm": 88, "bonded_neighbours_Å": {"O70": "Si79 1.66, Si72 2.10", "Si72": "F92 1.56, F93 1.59, F96 1.63, O60 1.63, O70 2.10", "F96": "Si72 1.63"}, "bader_charges_e": {"O70": -0.93, "Si72": 3.38, "F96": -0.79}, "moments_muB": {"cell": 1.0, "O70": 0.78, "F96": 0.13}, "gap_eV": {"r²SCAN+rVV10": 1.2, "HSE06-D3(BJ)": 2.71}, "dipole_e_Å": -0.83}, {"state": "the path's end", "is": "a minimum", "energy_eV": -0.58, "lengths_Å": {"Si72–F96": 1.58, "Si72–O70": 2.89}, "bonded_neighbours_Å": {"O70": "Si79 1.64", "Si72": "F92 1.56, F93 1.56, F96 1.58, O60 1.60", "F96": "Si72 1.58"}, "bader_charges_e": {"O70": -0.85, "Si72": 3.39, "F96": -0.84}, "moments_muB": {"cell": 1.0, "O70": 0.86}, "gap_eV": {"r²SCAN+rVV10": 2.09, "HSE06-D3(BJ)": 3.71}, "dipole_e_Å": -1.0}]}, "structures": {"about": "Positions in Å of the reacting groups and the atoms that hold them, with the vacuum along +z. The minima and saddles are r²SCAN+rVV10's. The slab is periodic in its plane, so two bonded atoms may be printed a cell apart.", "the path's start": "O60 8.03 5.93 13.02; O70 9.73 6.63 15.02; Si72 8.51 5.66 14.52; Si79 11.34 6.46 14.91; F92 7.33 5.78 15.53; F93 9.15 4.22 14.60; F96 8.83 8.45 14.50", "saddle 1": "O60 8.04 5.90 13.00; O70 9.78 6.52 15.17; Si72 8.45 5.76 14.54; Si79 11.40 6.43 14.93; F92 7.24 5.79 15.53; F93 9.06 4.29 14.63; F96 8.44 7.89 14.59", "saddle 2": "O60 7.94 5.90 13.01; O70 10.26 6.09 15.85; Si72 8.73 5.84 14.44; Si79 11.79 6.27 15.23; F92 7.66 5.82 15.58; F93 9.45 4.44 14.29; F96 9.39 7.33 14.36", "the path's end": "O60 7.89 5.88 12.96; O70 10.74 5.75 16.26; Si72 8.52 5.69 14.42; Si79 12.03 6.19 15.34; F92 7.43 5.65 15.53; F93 9.35 4.36 14.43; F96 9.44 6.95 14.70"}, "notes_on_the_results": {"doubts": ["This is one patch of 1.5 nm² of one glass, whose sites differ from each other and from other patches'. It has strained small rings, and hollows about 5 Å deep. Its highest filled level lies at its back."]}, "run_times": ["search for the step's paths with the learned potential PET-MAD and D3(BJ) (96 atoms): 2,655 s on 16 vCPUs (AMD EPYC).", "starts for a second search with the learned potential PET-MAD and D3(BJ) (96 atoms): 378 s on 8 vCPUs (AMD EPYC).", "searches for saddles and their ends with a learned potential, and not DFT (96 atoms): 65 s on one shared H100.", "single points on a second search's paths with the learned potential PET-MAD and D3(BJ) (96 atoms): 38 s on 4 vCPUs (AMD EPYC).", "r²SCAN+rVV10 relaxation, with the learned potential PET-MAD choosing the steps, 5 runs (95 to 96 atoms): 36 to 1,306 s each on 16 vCPUs (AMD EPYC, Intel Xeon).", "r²SCAN+rVV10 single point, with a search for lower electronic states, 13 runs (95 to 96 atoms): 101 to 415 s each on 16 vCPUs (AMD EPYC, Intel Xeon, Intel Xeon 6975P-C).", "r²SCAN+rVV10 relaxation of a molecule in the DFT code, with the learned potential PET-MAD choosing the steps (1 atoms): 19 s on 8 vCPUs (AMD EPYC).", "r²SCAN+rVV10 single point of a molecule in the DFT code, with a search for lower electronic states (1 atoms): 22 s on 8 vCPUs (AMD EPYC).", "r²SCAN+rVV10 search for saddles and their ends in the DFT code, with the learned potential PET-MAD choosing the steps, 2 runs (96 atoms): 1,516 to 2,749 s each on 16 vCPUs (AMD EPYC, Intel Xeon).", "search for the lowest product with the learned potential PET-MAD and D3(BJ) (96 atoms): 362 s on 16 vCPUs (AMD EPYC).", "first guesses at the step's saddles with the learned potential PET-MAD and D3(BJ) (96 atoms): 323 s on 16 vCPUs (AMD EPYC).", "relaxations with a learned potential, and not DFT (96 atoms): 32 s on one shared H100.", "checks of the proposed structures with the learned potential PET-MAD and D3(BJ) (96 atoms): 24 s on 8 vCPUs (Intel Xeon).", "rev-vdW-DF2 single point of a molecule in the DFT code, with a search for lower electronic states (1 atoms): 17 s on 8 vCPUs (AMD EPYC).", "RPBE single point of a molecule in the DFT code, with a search for lower electronic states (1 atoms): 8 s on 8 vCPUs (AMD EPYC).", "HSE06-D3(BJ) single point of a molecule in the DFT code, with a search for lower electronic states (1 atoms): 10 s on 8 vCPUs (AMD EPYC).", "rev-vdW-DF2 single point, with a search for lower electronic states, 3 runs (95 to 96 atoms): 44 to 160 s each on 16 vCPUs (Intel Xeon, Intel Xeon 6975P-C).", "RPBE single point, with a search for lower electronic states, 3 runs (95 to 96 atoms): 19 to 128 s each on 16 vCPUs (AMD EPYC, Intel Xeon).", "HSE06-D3(BJ) single point, with a search for lower electronic states, 3 runs (95 to 96 atoms): 13 to 20 s each on one H100.", "rev-vdW-DF2 single points on 3 structures in the DFT code, with a search for lower electronic states (96 atoms): 350 s on 16 vCPUs (Intel Xeon).", "RPBE single points on 3 structures in the DFT code, with a search for lower electronic states (96 atoms): 295 s on 16 vCPUs (Intel Xeon).", "HSE06-D3(BJ) single points on 3 structures in the DFT code, with a search for lower electronic states (96 atoms): 40 s on one H100.", "r²SCAN+rVV10 force constants by finite differences in the DFT code, 10 runs (95 to 96 atoms): 431 to 3,218 s each on 16 vCPUs (AMD EPYC, Intel Xeon).", "r²SCAN+rVV10 force constants by finite differences in the DFT code (1 atoms): 24 s on 8 vCPUs (AMD EPYC).", "ωB97M-V single point, with a search for lower electronic states, 2 runs (96 atoms): 38 s each on one H100.", "search for open lines to the bond with the learned potential PET-MAD and D3(BJ) (96 atoms): 966 s on 16 vCPUs (AMD EPYC).", "r²SCAN+rVV10 search for a direct attack in the DFT code, with the learned potential PET-MAD choosing the steps, 5 runs (96 atoms): 1,091 to 3,536 s each on 16 vCPUs (AMD EPYC, Intel Xeon).", "search for an intact product with the learned potential PET-MAD and D3(BJ) (96 atoms): 605 s on 16 vCPUs (AMD EPYC).", "rev-vdW-DF2 single points on 5 structures in the DFT code, with a search for lower electronic states (96 atoms): 567 s on 16 vCPUs (Intel Xeon).", "RPBE single points on 5 structures in the DFT code, with a search for lower electronic states (96 atoms): 385 s on 16 vCPUs (Intel Xeon).", "HSE06-D3(BJ) single points on 5 structures in the DFT code, with a search for lower electronic states (96 atoms): 92 s on one H100.", "single points of a molecule or a capped cluster in HSE06-D3(BJ), ωB97M-V, r²SCAN+rVV10, in a triple-zeta basis, in the DFT code, 9 runs (1 to 11 atoms): 3 to 73 s each on 8 vCPUs (AMD EPYC, AMD EPYC 9755, Intel Xeon).", "CCSD(T) of a molecule or a capped cluster in a triple-zeta basis, with MP2 in a quadruple-zeta one, in the DFT code, 8 runs (10 to 11 atoms): 48 to 714 s each on 16 vCPUs (AMD EPYC, AMD EPYC 9755, Intel Xeon).", "CCSD(T) of a molecule or a capped cluster in a triple-zeta basis, with MP2 in a quadruple-zeta one, in the DFT code (1 atoms): 5 s on 8 vCPUs (AMD EPYC)."]}